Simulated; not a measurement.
{"formula": "Ca6Al2Sn", "space_group": "Immm", "property": "relaxed structure and formation energy", "method": {"name": "r²SCAN", "program": "dft", "known_error": "On alloys and other crystals with few anions or none in our tests, it missed measured formation enthalpies by 0.05 eV per atom and volumes by 1.5% on average. Its competing phases and elements may have used any of our builds. Put on one zero, their energies agreed within 0.13 meV per atom in nine of ten, but about one magnetic run in fifty ended in another state."}, "notes": ["The states at the Fermi level are averaged over about 0.1 eV.", "A label such as Ca1 counts that element's sites, in the structure's order.", "The formation energy is relative to fcc Ca, fcc Al and grey Sn.", "Our list of phases has no other structure of this formula, so none was compared.", "r²SCAN puts grey tin, the reference for Sn, about 0.1 eV per atom too far below white tin, the metal (against the real difference in Mehl et al., arXiv:2010.07168). So a metal's formation energy can be about 0.1 eV too high for each Sn atom, as our fit to measured intermetallics also finds, with a wide scatter. That changes its energy above the hull only where elemental Sn is a competing phase."], "structure": {"cell": {"a": 10.173, "b": 10.17, "c": 11.125}, "sites": [["Ca", "8l", 0, 0.2033, 0.1686], ["Ca", "8m", 0.3001, 0, 0.2458], ["Ca", "8n", 0.3181, 0.2728, 0], ["Al", "4e", 0.1466, 0, 0], ["Al", "4i", 0, 0, 0.3836], ["Sn", "2b", 0, 0.5, 0.5], ["Sn", "2d", 0.5, 0, 0.5]], "relaxed_in": "r²SCAN", "before_relaxation": {"source": "a calculated one from the Alexandria database", "space_group": "Immm", "cell": {"a": 10.082, "b": 10.259, "c": 11.047}, "sites": [["Ca", "8l", 0, 0.2094, 0.1728], ["Ca", "8m", 0.2976, 0, 0.2484], ["Ca", "8n", 0.3164, 0.2719, 0], ["Al", "4e", 0.1431, 0, 0], ["Al", "4i", 0, 0, 0.3825], ["Sn", "2b", 0, 0.5, 0.5], ["Sn", "2d", 0.5, 0, 0.5]]}}, "values": {"formation_energy_eV_per_atom": -0.333, "energy_above_hull_meV_per_atom": 65, "cohesive_energy_eV_per_atom": 2.88, "band_gap_eV": 0.0, "states_at_fermi_level_per_eV_per_atom": 0.41, "unenhanced_sommerfeld_coefficient_mJ_per_K2_per_mol_of_atoms": 0.98, "density_g_per_cm3": 2.38, "volume_Å3_per_atom": 31.97, "magnetic_order": "antiferromagnetic", "kind_of_order_is_decided_in_this_method": true, "net_moment_μB_per_formula_unit": 0.0, "dimensions_of_bonding": 3, "is_polar": false, "nearest_neighbours_Å": {"Al–Al": 2.59, "Ca–Al": 3.15, "Ca–Sn": 3.33}, "neighbours": {"Ca1": "3 Al (1 at 3.16 and 2 at 3.17 Å), 1 Sn at 3.55 Å and 10 Ca at 3.75 to 4.13 Å", "Ca2": "2 Al at 3.15 and 3.42 Å, 2 Sn at 3.41 and 3.48 Å and 9 Ca at 3.76 to 4.07 Å", "Ca3": "3 Al (2 at 3.23 and 1 at 3.28 Å), 2 Sn at 3.33 and 3.98 Å and 9 Ca at 3.70 to 4.13 Å", "Al1": "1 Al at 2.98 Å and 8 Ca (2 at 3.15, 4 at 3.17 and 2 at 3.28 Å)", "Al2": "1 Al at 2.59 Å and 8 Ca (2 at 3.16, 4 at 3.23 and 2 at 3.42 Å)", "Sn1": "8 Ca (4 at 3.33 and 4 at 3.41 Å)", "Sn2": "12 Ca (4 at 3.48, 4 at 3.55 and 4 at 3.98 Å) [icosahedron]"}, "shortest_distances_of_other_pairs_Å": {"Al–Sn": 3.6}, "lowest_mixture_of_other_formulas": [{"formula": "Ca8Al3", "space_group": "P-1", "share_of_atoms": 0.524, "formation_energy_eV_per_atom": -0.185, "structure_is_from": "the Materials Project"}, {"formula": "Ca2Sn", "space_group": "Pnma", "share_of_atoms": 0.333, "formation_energy_eV_per_atom": -0.766, "structure_is_from": "the Materials Project"}, {"formula": "Ca4Al5", "space_group": "P6_3/mmc", "share_of_atoms": 0.143, "formation_energy_eV_per_atom": -0.315, "structure_is_by_analogy": true}], "energy_above_that_mixture_meV_per_atom": 65}, "notes_on_the_results": {"notes": ["DFT reaches this structure both by itself and after a learned potential has taken the relaxation's first steps. No distortion of lower symmetry was looked for, except any that an order of spins or orbitals brings, so the crystal may be unstable against one.", "The hull is built from a list of measured and predicted phases of these elements, in the same method. Most of those were relaxed by a learned potential and then loosely by DFT, which in a few left the potential's cell as it was. Unlike the crystal, the competing phases and elements weren't searched for opposed orders of spins that no one atom holds, which could lower some of them.", "Each spin is spread over several atoms or lies between them. The spin density's absolute value adds up to 1.50 μB per formula unit, and the moments within atomic spheres, without their signs, to 0.04. The state that counts as parallel spins has a net moment of 0.90 μB per formula unit, though part of that state's own spin density is opposed, so that its absolute value adds up to 1.68. DFT often gives a metal weak moments that the real one lacks, so this one's may not be real.", "Its bands and formation energy have no values with spin–orbit coupling, since the run with it ended with other moments than the run without, which may or may not be the coupling's doing. Those runs have no gap, with the coupling or without it."]}, "run_times": {"relaxation_and_ground_state": ["The learned potential PET-MAD, first guess at the structure, which DFT may not use (18 atoms): 13 s on 4 vCPUs (Intel Xeon).", "r²SCAN single point, 3 runs (18 atoms): from 24 s (72 k-points, light settings) to 42 s (16 k-points, spin-polarised) on 4 vCPUs (Intel Xeon), summing to 97 s.", "r²SCAN single point, 9 runs (18 atoms): from 13 s to 55 s (both of those: 72 k-points, spin-polarised, light settings) on 16 vCPUs, summing to 3.9 min.", "r²SCAN relaxation, 3 runs (18 atoms): from 14 s (72 k-points, 6 steps) to 35 s (72 k-points, spin-polarised, 6 steps) on 16 vCPUs (AMD EPYC), summing to 69 s.", "r²SCAN single point, 18 runs (spin-polarised): from 13 s (18 atoms, 3×3×3 k-mesh, light settings) to 3.4 min (18 atoms, 192 k-points) on 16 vCPUs (Intel Xeon), summing to 17 min.", "r²SCAN single point with band energies (18 atoms, 192 k-points, bands at 134 k-points, spin-polarised): 3.3 min on 16 vCPUs (Intel Xeon).", "r²SCAN single point with density of states (18 atoms, 32 k-points, 256-point k-mesh for the density of states, spin-polarised): 95 s on 16 vCPUs (Intel Xeon).", "r²SCAN+SOC single point with density of states (18 atoms, 32 k-points, 256-point k-mesh for the density of states): 9.1 min on 16 vCPUs (Intel Xeon).", "Together these used 9.6 vCPU-hours."]}}